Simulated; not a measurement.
{"formula": "Mg2I3Br", "space_group": "C2/m", "property": "band gap", "method": {"name": "HSE06, without phonons or spin–orbit coupling, but for the values that name the coupling", "program": "dft"}, "notes": ["The change that spin–orbit coupling makes to the gap is from HSE06 made self-consistent with it.", "Coordinates of k are in the reciprocal axes of the conventional cell."], "values": {"band_gap_eV": 4.37, "gap_type": "indirect", "valence_top_at": "zone-boundary point k = (0, 0, 0.5)", "conduction_bottom_at": "zone-boundary point k = (1, 0, −1)", "least_direct_gap_eV": 4.53, "least_direct_gap_at": "zone-boundary point k = (1, 0, −1)", "band_gap_with_spin_orbit_eV": 4.11, "least_direct_gap_with_spin_orbit_eV": 4.27}, "structure": {"cell": {"a": 17.895, "b": 4.087, "c": 14.067, "beta": 129.88}, "sites": [["Mg", "4i", 0.2497, 0, 0.1271], ["Mg", "4i", 0.2506, 0, 0.6283], ["I", "4i", 0.1242, 0, 0.1892], ["I", "4i", 0.3729, 0, 0.5537], ["I", "4i", 0.3733, 0, 0.0638], ["Br", "4i", 0.1483, 0, 0.7089]], "relaxed_in": "r²SCAN+rVV10", "starting_structure": "a calculated one from the Alexandria database"}, "ground_state": {"method": "r²SCAN+rVV10", "program": "dft", "energy_above_hull_meV_per_atom": 12, "band_gap_eV": 3.97, "band_gap_with_spin_orbit_eV": 3.73, "magnetic_order": "none"}, "notes_on_the_results": {"on_the_method": {"known_error": "In our tests on ten ionic halides to which it gave 4 to 6 eV, HSE06 was 1.1 to 2.6 eV narrower than the measured band gap."}}, "run_times": {"this_property": ["HSE06 single point with band energies, 2 runs (12 atoms): 19 s (16 k-points, bands at 1 k-point) and 32 s (24 k-points, bands at 3 k-points) on 16 vCPUs (Intel Xeon).", "HSE06+SOC single point with band energies (12 atoms, 16 k-points, bands at 1 k-point): 76 s on 32 vCPUs (Intel Xeon).", "Together these used 54 vCPU-minutes."]}}